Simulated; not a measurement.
{"formula": "La2ZnTiO6", "space_group": "P2_1/c", "property": "effective masses", "method": {"name": "r²SCAN without spin–orbit coupling or phonons, as the bare bands' conductivity masses, averaged over each edge's carriers at 300 K", "program": "The DFT code and BoltzTraP2 26.3.1", "known_error": "We have no test on bands as narrow as its electrons', whose masses depend strongly on the functional, and whose real carriers often hop as small polarons, while in our tests the holes' masses of nine semiconductors were 13% off HSE06's."}, "notes": ["A carrier's mass is the harmonic mean over directions.", "The distance to the next band is the least at one k-point, among the states within 0.1 eV of the edge.", "Coordinates of k are in the reciprocal axes of the conventional cell.", "The remaining notes are on the crystal's structure and ground state.", "In a wide-gap oxide of Ti, V, Nb, Ta, Mo or W, the gap in r²SCAN is typically 0 to 15% below the measured edge of absorption, by our tests."], "caution": "Some of these results are doubtful; see the notes after them.", "values": {"electron_mass_mₑ": 4.5, "electron_masses_by_direction_mₑ": {"along b": 2.5, "at 14° from the normal to the ab plane": 5.6, "at 14° from a": 12}, "electron_density_of_states_mass_mₑ": 4.9, "effective_density_of_conduction_states_at_300_K_per_cm3": 2.7e+20, "conduction_bottom_at": "Γ", "distance_to_the_next_conduction_band_eV": 0.0, "hole_mass_mₑ": 1.4, "hole_masses_by_direction_mₑ": {"along b": 1.1, "at 6° from a": 1.4, "at 6° from the normal to the ab plane": 2.2}, "hole_density_of_states_mass_mₑ": 1.6, "effective_density_of_valence_states_at_300_K_per_cm3": 4.9e+19, "valence_top_at": "zone-boundary point k = (0.5, 0, 0)", "distance_to_the_next_valence_band_eV": 0.0}, "structure": {"cell": {"a": 5.567, "b": 5.631, "c": 9.649, "beta": 125.18}, "sites": [["La", "4e", 0.2571, 0.0391, 0.7492], ["Zn", "2a", 0, 0, 0], ["Ti", "2d", 0.5, 0, 0.5], ["O", "4e", 0.1774, 0.0205, 0.2587], ["O", "4e", 0.2622, 0.7019, 0.042], ["O", "4e", 0.3435, 0.2189, 0.0444]], "relaxed_in": "r²SCAN", "starting_structure": "a measured one from the Crystallography Open Database"}, "ground_state": {"method": "r²SCAN", "program": "dft", "energy_above_hull_meV_per_atom": 0, "magnetic_order": "none"}, "notes_on_the_results": {"notes": ["HSE06 puts the conduction bottom at zone-boundary point k = (0.5, 0, 0), so the electrons' masses may differ from these."]}, "run_times": {"this_property": ["r²SCAN single point with band energies, 6 runs (20 atoms, 36 k-points): from 9 s (bands at 70 k-points) to 41 s (bands at 291 k-points) on 16 vCPUs, summing to 2.4 min.", "BoltzTraP2, band interpolation and Boltzmann transport (20 atoms, 10 bands, 648 irreducible k-points): 22 s on 4 vCPUs (Intel Xeon).", "Together these used 40 vCPU-minutes."]}}